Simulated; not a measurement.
{"formula": "RbAg3Cd4F12", "space_group": "Im-3", "property": "band gap", "method": {"name": "HSE06, without phonons or spin–orbit coupling, but for the values that name the coupling", "program": "dft", "known_error": "In our tests on 80 compounds of Cu or Ag, HSE06 missed the measured gap by 0.35 eV on average, and was usually too narrow."}, "values": {"band_gap_eV": 3.04, "gap_type": "direct", "valence_top_at": "Γ", "conduction_bottom_at": "Γ", "least_direct_gap_eV": 3.04, "band_gap_with_spin_orbit_eV": 3.0}, "structure": {"cell": {"a": 8.517}, "sites": [["Rb", "2a", 0, 0, 0], ["Ag", "6b", 0, 0.5, 0.5], ["Cd", "8c", 0.25, 0.25, 0.25], ["F", "24g", 0, 0.1904, 0.2961]], "relaxed_in": "r²SCAN", "starting_structure": "a calculated one from the Alexandria database"}, "ground_state": {"method": "r²SCAN", "program": "dft", "energy_above_hull_meV_per_atom": 30, "band_gap_eV": 1.55, "magnetic_order": "none"}, "notes_on_the_results": {"notes": ["The gap with spin–orbit coupling is HSE06's, less the 0.04 eV that the coupling takes from the gap in r²SCAN on this structure."]}, "run_times": {"this_property": ["HSE06 single point with band energies (20 atoms, 3×3×3 k-mesh, bands at 3 k-points): 23 s on 16 vCPUs (Intel Xeon).", "r²SCAN+SOC single point with band energies (20 atoms, 3×3×3 k-mesh, with a search for the band edges over many further k-points): 5 s on 16 vCPUs (AMD EPYC).", "Together these used 7.5 vCPU-minutes.", "Of these, the runs added for a study of the band edges with spin–orbit coupling (methods run: r²SCAN+SOC) used 80 vCPU-seconds.", "A calculation may also rest on runs that weren't added for it."]}}